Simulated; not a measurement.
{"formula": "Ba2AuSn2", "space_group": "C2/m", "property": "Bader charges", "method": {"name": "r²SCAN, with Bader's analysis of the density", "program": "our DFT code", "known_error": "In our tests on over 100 crystals, our DFT code's and VASP's mean charges of an element differed by 0.01 e in the median, and by about 0.3 e at most, in perchlorates, where our DFT code's match a calculation with all the electrons."}, "notes": ["Sites are numbered by element in the order of the structure's list, and are given only where an element's atoms differ by 0.05 e or more.", "A Bader charge is not an oxidation state: in a salt it's usually smaller, and in an alloy it also counts how the atoms share the space.", "Our own script averages the atoms' charges, and gives any maximum of the density on a bond between two like atoms of a non-metal or metalloid to those atoms.", "Electrons between the atoms, as in an electride, count as an atom's unless the density has a maximum there.", "The values leave out spin–orbit coupling."], "values": {"mean_charges_e": {"Ba": 1.26, "Au": -1.04, "Sn": -0.74}, "charges_of_unlike_sites_e": {"Ba1": 1.22, "Ba2": 1.31, "Sn1": -0.49, "Sn2": -1.0}, "mean_basin_volumes_Å3": {"Ba": 30.5, "Au": 33.8, "Sn": 39.7}}, "structure": {"cell": {"a": 12.775, "b": 4.86, "c": 12.581, "beta": 116.87}, "sites": [["Ba", "4i", 0.0985, 0, 0.3952], ["Ba", "4i", 0.2898, 0, 0.8513], ["Au", "4i", 0.44, 0, 0.1898], ["Sn", "4i", 0.0454, 0, 0.9161], ["Sn", "4i", 0.388, 0, 0.3876]], "relaxed_in": "r²SCAN", "starting_structure": "a calculated one from the Alexandria database"}, "ground_state": {"method": "r²SCAN", "program": "our DFT code", "energy_above_hull_meV_per_atom": 36, "magnetic_order": "none"}, "run_times": {"this_property": ["Our DFT code, r²SCAN single point with Bader charges (10 atoms, 288 k-points): 20 s on 16 vCPUs (AMD EPYC)."]}}